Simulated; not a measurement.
{"formula": "HgBeTe2", "space_group": "Pmc2_1", "property": "Bader charges", "method": {"name": "r²SCAN+rVV10, with Bader's analysis of the density", "program": "our DFT code", "known_error": "In our tests on over 100 crystals, our DFT code's and VASP's mean charges of an element differed by 0.01 e in the median, and by about 0.3 e at most, in perchlorates, where our DFT code's match a calculation with all the electrons."}, "notes": ["Sites are numbered by element in the order of the structure's list, and are given only where an element's atoms differ by 0.05 e or more.", "A Bader charge is not an oxidation state: in a salt it's usually smaller, and in an alloy it also counts how the atoms share the space.", "Our own script averages the atoms' charges, and gives any maximum of the density on a bond between two like atoms of a non-metal or metalloid to those atoms.", "The values leave out spin–orbit coupling.", "The remaining notes are on the crystal's structure and ground state.", "Without spin–orbit coupling, a narrow gap in r²SCAN+rVV10 of a compound of Sb, Te, Hg or Tl can be too wide as well as too narrow.", "With spin–orbit coupling a gap in r²SCAN+rVV10 is usually too narrow, so it needn't be nearer the real one than the gap without."], "values": {"mean_charges_e": {"Hg": 0.16, "Be": 1.55, "Te": -0.86}, "charges_of_unlike_sites_e": {"Te1": -0.82, "Te2": -0.89}, "mean_basin_volumes_Å3": {"Hg": 28.2, "Be": 3.2, "Te": 40.1}}, "structure": {"cell": {"a": 4.214, "b": 7.481, "c": 7.079}, "sites": [["Hg", "2a", 0, 0.1721, 0], ["Be", "2b", 0.5, 0.343, 0.4889], ["Te", "2a", 0, 0.19, 0.3944], ["Te", "2b", 0.5, 0.3668, 0.8352]], "relaxed_in": "r²SCAN+rVV10", "starting_structure": "a calculated one from the Alexandria database"}, "ground_state": {"method": "r²SCAN+rVV10", "program": "our DFT code", "energy_above_hull_meV_per_atom": 36, "magnetic_order": "none"}, "run_times": {"this_property": ["Our DFT code, r²SCAN+rVV10 single point with Bader charges (8 atoms, 168 k-points): 30 s on 4 vCPUs (AMD EPYC)."]}}